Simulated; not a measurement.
{"step": "N–H → bare N + H on a nearby anion", "site": "a dangling bond on N, backed by three Ga", "place": "1.2 Å into the GaN from interface 2, the N face, (000-1), of GaN under HfO₂", "stack": "HfO₂ on GaN(0001)", "series": ["the step X–H → bare X + H on a nearby anion (X is the site's own atom), at the dangling bonds in a stack of HfO₂ on GaN(0001)"], "model": "The clean cell has 263 atoms and is 11.5 × 11.5 Å in the plane. It repeats 13 Å of GaN and 10 Å of amorphous HfO₂, with no vacuum. The cell is a periodic stack of 13 Å of GaN(0001), at its own r²SCAN lattice in the plane, and 10 Å of amorphous HfO₂, of about 9.7 g/cm³. The channel's two faces have 14 Ga–O, 12 N–Hf, 3 N–H and 1 Ga–H bonds. The film has just enough oxygen to close every shell. The learned potentials NEP89 and PET-MAD melted the film and cooled it over about 110 ps, with restraints that kept the faces' chosen bonds, the layers and a small dipole, and kept it from crystallising. It was chosen from several such quenches for a clean gap and a weak field in the channel, in r²SCAN. r²SCAN made and undid 12 defects in it, to let it settle, and relaxed its atoms and its period. A real interface has many local structures, and this is only one model.", "method": "Plane-wave PAW DFT in our DFT code, with waves that fade out about a cutoff of 510 eV and end at 561, the one k-point (¼, ¼, ¼) and 0.01 eV of Gaussian smearing. A model of springs sketched routes for this step, with its possible partners and the sides from which they meet. A learned potential followed those, and proposed 2 routes. The meta-GGA r²SCAN took a single point at each one's top, and relaxed the ends of each, with all atoms free in a fixed lattice. It ran a climbing-image nudged elastic band of five inner images on 1 of them. The screened hybrid HSE06 then relaxed that route's ends and band again. The values in the double range-separated hybrid HISS are single points on HSE06's structures. The values in the GGA RPBE are single points on r²SCAN's structures. The periodic images of each stage's fitted dipole are removed by this study's own model of layered dielectrics. Every functional's start, top and end were solved with a search for lower electronic states. This is one step at one site of one model, and another mechanism can be lower. The energies have no vibrations, tunnelling or temperature.", "known_errors": "Against 10 measured activation energies of H₂'s reaction with dangling bonds and of the H's loss, with zero-point terms, HSE06 was 0.35 eV off on average (16% of their size). That missed our marks, but beat predicting no change between like cases. The others' mean misses were: HISS 0.36 eV (17%), r²SCAN 0.39 eV (18%). At the Si and Ge of a channel, its barriers counted from H₂ in the gas were on average 0.33 eV too low (21%), and its energies to free an H atom 0.48 eV too high (18%). Some of the measured barriers count from H₂ dissolved in the oxide, which could move that first error by 0.1 eV (6%) either way. Those are all in Si, SiGe, SiC or SiO₂, and no other material's, passivant's or step's energy was checked. In 162 cases drawn at random, a wider search from another seed found a top over 0.1 eV lower in r²SCAN for 11, by up to 1.05 eV (65% of its barrier). In 124 cases, VASP's r²SCAN barrier on the same structures differed by 0.01 eV on average (0.9%).", "conventions": "The reaction energy is the end's less the start's. Each is this route's own local minimum, with the reactants or the products side by side, and their lowest form can lie well under it. Atoms keep their numbers in the clean stack, but for added ones and the site's own H, which follow those, and z runs across the layers. Each near atom is given in one periodic image, so a bond may cross the cell's edge. An IAO charge is an atom's charge in our DFT code's intrinsic atomic orbitals.", "bonds_in_HSE06": {"broken": ["N2–H264"], "formed": ["O244–H264"]}, "barrier_eV": {"HSE06": 2.04, "HISS": 2.28, "r²SCAN": 1.94, "RPBE": 1.66}, "reverse_barrier_eV": {"HSE06": 0.48, "HISS": 0.63, "r²SCAN": 0.43, "RPBE": 0.27}, "reaction_energy_eV": {"HSE06": 1.55, "HISS": 1.65, "r²SCAN": 1.51, "RPBE": 1.4}, "agreement_of_the_functionals": {"spread_of_the_barrier": "0.62 eV, or 30% of HSE06's barrier", "all_give_the_reaction_energy_one_sign": true}, "paths": {"HSE06": {"distance_along_it_angstrom": [0.0, 0.72, 1.38, 2.0, 2.55, 3.16, 3.66], "uncorrected_energy_eV": [0.0, 0.06, 0.6, 2.04, 1.76, 1.59, 1.56], "lengths_angstrom": {"N2–H264": [1.02, 1.02, 1.04, 1.49, 2.06, 2.54, 2.78], "O244–H264": [2.79, 2.6, 2.0, 1.19, 1.0, 0.97, 0.97]}}, "r²SCAN": {"distance_along_it_angstrom": [0.0, 0.61, 1.33, 1.92, 2.45, 2.96, 3.52], "uncorrected_energy_eV": [0.0, 0.05, 0.62, 1.94, 1.71, 1.56, 1.51], "lengths_angstrom": {"N2–H264": [1.02, 1.02, 1.05, 1.51, 2.06, 2.47, 2.78], "O244–H264": [2.77, 2.61, 1.96, 1.19, 1.0, 0.97, 0.97]}}}, "hydrogen's_vibrations_in_r²SCAN": {"moving_atoms_with_all_others_held": ["H264"], "harmonic_modes_per_cm": {"start": [961, 1095, 3199], "top": ["1113i", 1266, 1389], "end": [630, 775, 3560]}, "zero_point_energy_to_add_eV": {"barrier": {"H": -0.161, "D": -0.114}, "reverse_barrier": {"H": -0.143, "D": -0.101}, "reaction_energy": {"H": -0.018, "D": -0.013}}}, "rates": {"about": "Estimates as (kT/h) exp(−barrier/kT), with any zero-point term above, and with no entropy or tunnelling. They are for atoms that already lie as at that end, so the supply of a reactant isn't in them. A barrier under 0.15 eV has none, nor has a path with no top between its ends, or an end that is held or that lies over a dip. The isotope ratio is from the harmonic partition functions of the modes above. An error of 0.1 eV is a factor of 18 at 125 °C, and of 6 at 400 °C.", "forward at 125 °C": {"log10_per_second": {"HSE06": -10.9, "HISS": -13.9, "r²SCAN": -9.6, "RPBE": -6.1}, "spread_in_decades": 7.8, "rate_over_that_with_D_for_every_moving_H": 4.2}, "forward at 400 °C": {"log10_per_second": {"HSE06": -0.9, "HISS": -2.7, "r²SCAN": -0.2, "RPBE": 1.9}, "spread_in_decades": 4.6, "rate_over_that_with_D_for_every_moving_H": 2.4}, "reverse at 125 °C": {"log10_per_second": {"HSE06": 8.7, "HISS": 6.8, "r²SCAN": 9.3}, "spread_in_decades": 2.5, "rate_over_that_with_D_for_every_moving_H": 3.9}, "reverse at 400 °C": {"log10_per_second": {"HSE06": 10.6, "HISS": 9.5, "r²SCAN": 11.0}, "spread_in_decades": 1.5, "rate_over_that_with_D_for_every_moving_H": 2.5}}, "electrons_in_HSE06": {"gap of GaN, eV": 3.21, "start": {"iao_charges": {"H264": 0.31, "N2": -0.84, "O244": -0.72}}, "top": {"iao_charges": {"H264": 0.34, "N2": -0.88, "O244": -0.76}, "localised orbitals over the valence edge of GaN": [{"eV": -0.02, "spin": "both", "filling": 1.0, "largest_shares": {"N2": 0.2, "N9": 0.07, "N1": 0.05, "N38": 0.05}}]}, "end": {"iao_charges": {"H264": 0.4, "N2": -0.94, "O244": -0.72}, "localised orbitals over the valence edge of GaN": [{"eV": 0.69, "spin": "both", "filling": 1.0, "largest_shares": {"N2": 0.6}}]}}, "ends_in_HSE06": {"start": [{"atom": "H264", "bonds_angstrom": {"N2": 1.023}}, {"atom": "N2", "bonds_angstrom": {"H264": 1.023, "Ga20": 1.91, "Ga23": 1.943, "Ga17": 1.948}, "bond_angles_degrees": [99.6, 106.1, 106.9, 111.9, 112.4, 117.9]}, {"atom": "O244", "bonds_angstrom": {"Hf252": 2.026, "Hf226": 2.086, "Hf212": 2.145}, "bond_angles_degrees": [100.3, 102.1, 108.9]}], "end": [{"atom": "H264", "bonds_angstrom": {"O244": 0.966}}, {"atom": "N2", "bonds_angstrom": {"Ga20": 1.841, "Ga23": 1.858, "Ga17": 1.865}, "bond_angles_degrees": [111.8, 113.5, 118.6]}, {"atom": "O244", "bonds_angstrom": {"H264": 0.966, "Hf252": 2.245, "Hf212": 2.265, "Hf226": 2.27}, "bond_angles_degrees": [98.0, 98.4, 104.9, 113.5, 114.4, 124.6]}]}, "near_atoms_in_HSE06_angstrom": {"start": {"H264": [-0.74, 0.55, 0.54], "O244": [1.0, -0.36, -1.44], "N2": [-0.69, 0.44, 1.56], "O231": [-1.76, 1.05, -0.85], "Ga20": [1.04, 1.09, 2.06], "Hf252": [2.38, 0.91, -0.68], "Ga23": [-1.12, -1.41, 1.96], "Hf226": [-0.38, 0.73, -2.56], "N6": [2.37, -0.12, 1.28], "O243": [0.84, 2.08, -1.48], "O206": [-1.94, -1.2, -1.81], "N9": [0.25, -2.66, 1.41], "Ga17": [-2.11, 1.66, 2.09], "Hf213": [-3.28, -0.48, -0.56], "O262": [0.14, -2.04, -3.32], "Hf212": [2.1, -1.33, -3.01], "O208": [3.65, -0.26, -1.74], "O182": [1.4, 0.5, -3.83], "O183": [2.16, -2.98, -1.74], "N35": [1.03, 1.0, 3.99], "N38": [-1.18, -1.34, 3.95], "Ga47": [-0.74, 0.44, 4.6]}, "top, those over 0.1 Å from the start": {"H264": [0.0, 0.0, 0.0], "O244": [0.63, -0.17, -0.99], "N2": [-0.59, 0.3, 1.34], "O231": [-1.89, 1.12, -0.85], "Ga20": [1.01, 0.97, 2.08], "Hf252": [2.3, 1.07, -0.58], "Hf226": [-0.53, 0.86, -2.53], "O243": [0.8, 2.2, -1.52], "O206": [-2.02, -1.13, -1.83], "Ga17": [-1.99, 1.51, 1.94], "O262": [0.11, -1.95, -3.25], "O208": [3.48, -0.2, -1.69], "O182": [1.33, 0.54, -3.65]}, "end, those over 0.1 Å from the start": {"H264": [0.44, -0.84, -0.64], "O244": [0.89, -0.35, -1.34], "Ga20": [0.96, 1.03, 2.03], "Hf252": [2.45, 1.08, -0.59], "Hf226": [-0.49, 0.91, -2.62], "O206": [-1.91, -1.25, -1.73], "Ga17": [-2.06, 1.58, 2.05]}}, "run_times": ["r²SCAN relaxation in our DFT code (263 atoms): 176 s on 16 vCPUs (AMD EPYC).", "r²SCAN single point with a search for lower states in our DFT code, 4 runs (263 atoms): 182 to 424 s each on 32 vCPUs (AMD EPYC, Intel Xeon).", "sketches of the reaction's routes from a model of springs: 4 s on 2 vCPUs (AMD EPYC).", "searches for saddles and their ends with a learned potential, and not DFT (263 atoms): 17 s on one shared H100.", "r²SCAN single point in our DFT code, 2 runs (263 atoms): 66 to 73 s each on 16 vCPUs (AMD EPYC).", "r²SCAN relaxation of a reaction's end in our DFT code, 4 runs (263 atoms): 256 to 329 s each on 16 vCPUs (Intel Xeon, Intel Xeon 6975P-C).", "r²SCAN elastic band in our DFT code (263 atoms): 533 s on 32 vCPUs (AMD EPYC).", "HSE06 relaxation in our DFT code (263 atoms): 33 s on one H200.", "HSE06 single point with a search for lower states in our DFT code (263 atoms): 1,140 s on 32 vCPUs (AMD EPYC).", "HSE06 relaxation of a reaction's end in our DFT code, 2 runs (263 atoms): 409 to 458 s each on 32 vCPUs (Intel Xeon).", "HSE06 elastic band in our DFT code (263 atoms): 112 s on one H100.", "HSE06 single point with a search for lower states in our DFT code, 3 runs (263 atoms): 60 to 61 s each on one H100.", "HISS single point with a search for lower states in our DFT code, 3 runs (263 atoms): 77 to 79 s each on one H100.", "HISS single point with a search for lower states in our DFT code (263 atoms): 1,463 s on 32 vCPUs (AMD EPYC).", "RPBE single point with a search for lower states in our DFT code, 3 runs (263 atoms): 80 to 245 s each on 32 vCPUs (AMD EPYC, Intel Xeon).", "RPBE single point with a search for lower states in our DFT code (263 atoms): 13 s on one H100.", "r²SCAN displacements of hydrogen in our DFT code, 3 runs (263 atoms): 357 to 832 s each on 16 vCPUs (Intel Xeon)."]}